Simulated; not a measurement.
{"formula": "BaSb2F12", "space_group": "P-1", "property": "band gap", "method": {"name": "HSE06, without phonons or spin–orbit coupling, but for the values that name the coupling", "program": "dft", "known_error": "In our tests on 19 halides to which it gave over 6 eV, HSE06 was 2 eV narrower than the measured gap on average."}, "notes": ["The change that spin–orbit coupling makes to the gap is from HSE06 made self-consistent with it."], "values": {"band_gap_eV": 7.38, "gap_type": "direct", "valence_top_at": "Γ", "conduction_bottom_at": "Γ", "least_direct_gap_eV": 7.38, "band_gap_with_spin_orbit_eV": 7.39, "least_direct_gap_with_spin_orbit_eV": 7.39}, "structure": {"cell": {"a": 4.916, "b": 4.924, "c": 8.863, "alpha": 101.95, "beta": 91.98, "gamma": 96.94}, "sites": [["Ba", "1a", 0, 0, 0], ["Sb", "2i", 0.4023, 0.3105, 0.7181], ["F", "2i", 0.1254, 0.4638, 0.8501], ["F", "2i", 0.1724, 0.9657, 0.7027], ["F", "2i", 0.2405, 0.4017, 0.547], ["F", "2i", 0.3116, 0.8524, 0.3812], ["F", "2i", 0.3781, 0.336, 0.2176], ["F", "2i", 0.4593, 0.7797, 0.092]], "relaxed_in": "r²SCAN+rVV10", "starting_structure": "a calculated one from the Materials Project"}, "ground_state": {"method": "r²SCAN+rVV10", "program": "dft", "energy_above_hull_meV_per_atom": 0, "band_gap_eV": 5.88, "band_gap_with_spin_orbit_eV": 5.88, "magnetic_order": "none"}, "notes_on_the_results": {"notes": ["The remaining notes are on the crystal's structure and ground state.", "The crystal's relaxation began in space group P1 with 15 atoms in the primitive cell, and ended within 0.03 Å of the higher symmetry of space group P-1."]}, "run_times": {"this_property": ["HSE06 single point with band energies (15 atoms, 24 k-points, bands at 3 k-points): 47 s on 16 vCPUs (AMD EPYC).", "HSE06 single point (15 atoms, 24 k-points): 23 s on 16 vCPUs (AMD EPYC).", "HSE06+SOC single point (15 atoms, 24 k-points): 4.2 min on 16 vCPUs (AMD EPYC).", "Together these used 86 vCPU-minutes."]}}